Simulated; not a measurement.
{"formula": "RaPb3Cl8", "space_group": "Pm-3m", "property": "refractive index and optical absorption", "method": {"name": "r²SCAN with spin–orbit coupling, by independent particles, with the shift that would give HSE06's gap without the coupling, and without excitons, local fields or phonons", "program": "dft", "known_error": "In our tests it missed 15 measured gaps of compounds of Tl, Pb or Bi by 0.4 eV on average, mostly too low, and eight refractive indices were 4% too high."}, "notes": ["Each transition is smeared by 0.1 eV, which limits how well an onset is placed.", "In our tests on five halides of Tl or Pb, HSE06's gap with the coupling was 0.4 to 1.0 eV narrower than the measured one.", "The remaining notes are on the crystal's structure and ground state.", "Nearly all the compounds of Ra from which the hull is built are copies of like elements' compounds, so a missing competing phase is likelier than usual.", "Without spin–orbit coupling, the gap in r²SCAN+rVV10 of a halide of Tl or Pb is typically about 10% too narrow.", "With spin–orbit coupling a gap in r²SCAN+rVV10 is usually too narrow, so it needn't be nearer the real one than the gap without."], "structure": {"cell": {"a": 7.089}, "sites": [["Ra", "1a", 0, 0, 0], ["Pb", "3c", 0, 0.5, 0.5], ["Cl", "8g", 0.2582, 0.2582, 0.2582]], "relaxed_in": "r²SCAN+rVV10", "starting_structure": "a guess, made by putting other elements into another crystal's structure, with its cell estimated from like compounds, by learned potentials and a fit to DFT's volumes"}, "values": {"refractive_index_at_long_wavelengths": 2.02, "electronic_permittivity": 4.06, "refractive_index_at_589_nm": 2.09, "abbe_number": 20, "onset_of_direct_absorption_at_1_per_μm_eV": 4.24, "onset_above_band_gap_eV": 0.53, "onset_of_direct_absorption_at_10_per_μm_eV": 4.47, "direct_absorption_at_589_nm_per_μm": 0, "efficiency_of_an_ideal_solar_cell_0.5_μm_thick_by_direct_absorption_percent": 0.0}, "ground_state": {"method": "r²SCAN+rVV10", "program": "dft", "energy_above_hull_meV_per_atom": 44, "magnetic_order": "none"}, "notes_on_the_results": {"notes": ["Every transition is moved up by 0.66 eV, which without the coupling would make the least direct gap 4.77 eV, as in HSE06. The coupling narrows r²SCAN's least direct gap by 0.61 eV, to 3.50 eV, which the shift makes 4.16 eV. It narrows r²SCAN's band gap by 0.57 eV, and the same change turns the 4.28 eV in HSE06 into 3.72 eV.", "Up to 11 eV, the mean ε₂, smoothed by 0.1 eV, has peaks of 7.0 at 5.1 eV, 6.0 at 7.2 eV and 1.7 at 9.0 eV.", "Without the coupling, by the same functional and shift, absorption would reach 1 per μm at 4.80 eV, which is 0.52 eV above its band gap of 4.28 eV; the index at 589 nm would be 2.04; the Abbe number would be 24.7; a film's efficiency would be 0.0%."]}, "run_times": {"this_property": ["r²SCAN single point, 2 runs (12 atoms): 5 s (32 k-points) and 8 s (108 k-points) on 4 vCPUs.", "r²SCAN single point with band energies, 2 runs (12 atoms, 32 k-points): 5 s (bands at 5 k-points) and 7 s (bands at 16 k-points) on 4 vCPUs (AMD EPYC).", "HSE06 single point with band energies (12 atoms, 3×3×3 k-mesh, bands at 3 k-points): 8 s on 16 vCPUs (AMD EPYC).", "r²SCAN+SOC single point with band energies (12 atoms, 32 k-points, with a search for the band edges over many further k-points): 3.4 min on 16 vCPUs (Intel Xeon).", "r²SCAN+SOC single point with independent-particle optics (12 atoms, 54 k-points, 11,664-point k-mesh for the optics, 136 empty bands): 25 min on 32 vCPUs (AMD EPYC).", "r²SCAN single point with independent-particle optics (12 atoms, 54 k-points, 11,664-point k-mesh for the optics, 68 empty bands): 1.9 min on 16 vCPUs (AMD EPYC).", "r²SCAN single point with independent-particle optics (12 atoms, 54 k-points, 68 empty bands, k·p interpolation between the k-points): 6.0 min on 4 vCPUs (Intel Xeon).", "Together these used 15 vCPU-hours."]}}